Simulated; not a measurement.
{"material": "amorphous Al₂O₃", "defect": "Fe in place of Al", "method": "These results are calculated by density functional theory, in the hybrid HSE06 unless a key names another functional. The film is modelled by 6 periodic cells, with no surface, which were chosen from 8 for a low energy and a wide gap. First the learned potential PET-MAD-S 1.6 quenched them from the melt at about 60 K/ps, with springs to keep hot anions from pairing. r²SCAN then aged each by keeping whichever of over 100 local disturbances lowered it, and r²SCAN+rVV10 relaxed it to zero stress. Plain r²SCAN then relaxed its atoms once more. Each site is a random Al atom of a cell. The film only relaxes about the defect, and isn't melted or annealed with it, so an impurity that was there during growth may be bonded otherwise. Our plane-wave PAW DFT code relaxed each charge at fixed volume and spin, first in r²SCAN (500 eV) from distorted starts and from the neighbouring charges' structures, and then in HSE06 (450 eV) from the best of those, at the k-point (¼, ¼, ¼), with Γ too for the band edges. Spin–orbit coupling and zero-point motion are left out. Charged cells have Kumagai and Oba's correction, and vertical levels that of Gake et al., both in our own code, with the film's dielectric constants from perturbation theory in r²SCAN, at Γ in one to three of its cells.", "known_error": "In our tests, mostly on vacancies, H and main-group guests in oxides and nitrides, a site's thermodynamic level in HSE06 moved by 0.05 eV in VASP at the same structures (root mean square), by 0.2 in a cell four times as large, and by 0.2 with 60% more starts, which moved a mean of six sites by 0.1. Most hardly moved, and a few by 1 eV or more. Those starts moved HSE06's vertical levels by 0.4 eV, and formation energies in both HSE06 and r²SCAN by 0.2, apart from two sites in Si₃N₄. Where we compared them, HSE06's gaps of such cells lay from about 1.5 eV under measured ones (SiO₂ and AlN) to about 1 over (Nb₂O₅), so whether a level near an edge is in a real film's gap isn't settled.", "check_against_measurements": "In HSE06, eleven vertical levels in amorphous oxides were 0.9 eV from measured absorption, photoemission and detrapping energies (root mean square), which misses our bar of 0.6, though an absorption also has the attraction that these leave out. The error in a change was 1.2 eV, against 2.1 for predicting none. HSE06's thermodynamic levels in two silicate glasses failed against redox potentials in melts: under 80% of pairs were in order, and changes were worse than predicting none. A melt compensates each charge and these cells don't, and the errors follow the defect's charge, by about 1 eV for each unit.", "definitions": "A level is the Fermi level at which two relaxed charges are equal in energy, whatever barrier lies between them. A vertical level keeps the atoms of its first charge, and has no attraction between electron and hole. Each method's edges are its own highest filled and lowest empty levels of the same cell with nothing added. They can be tail states, and they and the film's own traps can lie on the miscoordinated atoms that a fast quench leaves. U is the level at which a charge gains an electron less that at which it loses one. It is given only at sites where every carrier is on or beside the defect, and the spin on the Fe changes in both steps with no bond between anions made or broken, so its mean needn't be the difference of the mean levels. A carrier counts as spread if under about half of it lies in a sphere of 15 atoms' volume. So small a cell can't hold a shallow, hydrogen-like state. A state with no unpaired electron is spin-restricted. Each method has its own state of each charge, which is the lowest that it found, except that one with a spread carrier has to be 0.7 eV lower to count, and one with a carrier trapped elsewhere 0.5 eV. Charges that weren't tried can be lower, as the film itself can trap further carriers. A bond is any contact within 0.45 Å of the covalent radii's sum that no third atom bridges at over 80°. Formation energies have the Fermi level at the method's own valence edge, and exchange atoms with bcc Fe and fcc Al. They leave out what the glass itself gained, where undoing the defect shows a gain. If the Fe held all the change, its formal valence would be the charge plus 3. An atom's spin or share is that in its Voronoi cell.", "charges_tried": ["+1", "0", "−1", "−2"], "site": "4 of 6", "place_angstrom": [7.16, 7.53, 7.83], "bonds_of_the_Al_that_was_there_in_r2scan": "O at 1.77, O at 1.79, O at 1.82, O at 1.86, O at 2.01 Å", "the_host_cells_atoms_by_number_of_bonds_in_r2scan": {"Al": {"4": 21, "5": 19, "6": 4}, "O": {"2": 3, "3": 55, "4": 8}}, "structure_before_relaxing_made_from_the_r2scan_host": {"lattice_angstrom": [[10.424, -0.027, -0.093], [-0.027, 10.313, 0.183], [-0.093, 0.183, 10.787]], "positions_angstrom": {"Al1": [9.85, 7.89, 7.23], "Al2": [8.38, 10.27, 3.46], "Al3": [8.18, 6.14, 5.24], "Al4": [0.93, 5.05, 7.98], "Al5": [5.69, 5.9, 3.45], "Al6": [1.79, 2.8, 6.66], "Al7": [2.08, 7.62, 9.2], "Al8": [0.08, 8.21, 1.06], "Al9": [9.79, 3.28, 1.02], "Al10": [8.71, 2.98, 4.95], "Al11": [10.12, 2.55, 9.22], "Al12": [8.47, 6.77, 2.45], "Al13": [10.08, 0.54, 0.66], "Al14": [3.24, 4.98, 10.33], "Al15": [7.33, 9.26, 1.21], "Al16": [2.07, 2.69, 1.3], "Al17": [3.7, 8.1, 3.71], "Al18": [0.57, 10.31, 8.27], "Al19": [4.55, 8.71, 7.82], "Al20": [1.11, 3.77, 4.0], "Al21": [7.0, 4.53, 1.14], "Al22": [7.27, 2.22, 7.83], "Al23": [0.56, 6.94, 4.16], "Al24": [3.09, 0.66, 7.78], "Al25": [1.94, 8.87, 6.0], "Al26": [5.42, 0.74, 9.89], "Al27": [2.8, 9.81, 0.2], "Al28": [8.32, 0.25, 6.35], "Al29": [4.83, 7.76, 10.85], "Al30": [5.78, 5.76, 9.36], "Al31": [1.36, 9.85, 2.83], "Al32": [8.49, 5.01, 8.98], "Al33": [4.83, 2.98, 2.82], "Al34": [5.96, 4.3, 5.68], "Al35": [7.58, 2.14, 2.01], "Al36": [8.29, 9.9, 9.42], "Al37": [4.92, 10.07, 2.38], "Al38": [0.58, 5.84, 0.12], "Al39": [6.44, 8.54, 5.09], "Al40": [3.32, 6.19, 6.44], "Al41": [2.79, 5.4, 2.52], "Al42": [4.75, 3.17, 8.2], "Al43": [2.83, 1.24, 3.98], "O44": [5.56, 4.17, 3.92], "O45": [1.97, 10.01, 4.57], "O46": [4.52, 1.31, 3.33], "O47": [7.72, 4.46, 5.35], "O48": [6.88, 5.97, 2.14], "O49": [10.33, 3.52, 5.09], "O50": [4.58, 10.24, 8.76], "O51": [5.96, 8.41, 6.79], "O52": [3.22, 9.2, 2.4], "O53": [8.24, 1.85, 3.64], "O54": [3.39, 2.39, 7.51], "O55": [9.81, 0.73, 9.14], "O56": [4.82, 5.53, 5.99], "O57": [9.09, 9.28, 0.43], "O58": [5.7, 8.5, 1.32], "O59": [8.51, 8.28, 8.72], "O60": [3.24, 8.37, 10.4], "O61": [0.69, 3.5, 2.28], "O62": [7.19, 5.14, 10.3], "O63": [3.4, 7.29, 7.88], "O64": [0.7, 7.7, 10.39], "O65": [2.95, 3.34, 10.73], "O66": [8.33, 1.98, 6.3], "O67": [3.35, 9.64, 6.79], "O68": [8.52, 3.22, 8.68], "O69": [0.81, 8.07, 2.81], "O70": [9.85, 5.92, 7.98], "O71": [3.28, 3.71, 2.51], "O72": [7.43, 0.41, 7.87], "O73": [9.67, 6.57, 1.18], "O74": [8.33, 7.39, 6.39], "O75": [7.07, 5.76, 8.03], "O76": [0.75, 3.31, 8.11], "O77": [4.43, 4.73, 8.86], "O78": [4.77, 5.8, 0.14], "O79": [2.07, 4.93, 6.65], "O80": [6.86, 10.19, 10.44], "O81": [9.73, 9.74, 6.96], "O82": [2.08, 0.24, 9.22], "O83": [9.32, 6.28, 3.92], "O84": [8.41, 3.87, 1.92], "O85": [2.13, 5.55, 0.95], "O86": [8.74, 1.76, 0.73], "O87": [8.11, 8.49, 2.66], "O88": [1.13, 9.77, 0.95], "O89": [5.97, 3.09, 6.9], "O90": [7.7, 9.79, 5.05], "O91": [1.84, 5.76, 9.33], "O92": [1.09, 8.53, 7.98], "O93": [2.3, 2.68, 4.87], "O94": [6.9, 0.36, 2.12], "O95": [0.58, 2.12, 0.19], "O96": [2.08, 1.26, 2.37], "O97": [9.89, 4.59, 10.34], "O98": [0.5, 7.74, 5.73], "O99": [5.18, 9.02, 3.98], "O100": [2.96, 7.53, 5.2], "O101": [1.43, 1.04, 6.93], "O102": [5.89, 2.27, 9.2], "O103": [5.72, 7.63, 9.23], "O104": [1.58, 5.5, 3.81], "O105": [10.02, 0.15, 2.51], "O106": [4.37, 0.39, 0.47], "O107": [6.69, 6.85, 4.54], "O108": [6.06, 3.04, 1.57], "O109": [4.11, 6.49, 2.99], "Fe110": [7.16, 7.53, 7.83]}}, "gap_in_hse06_ev": 5.44, "gap_in_r2scan_ev": 4.34, "levels": [{"charges": "+1/0", "above_valence_edge_in_hse06_ev": 0.58, "below_conduction_edge_in_hse06_ev": 4.86, "above_valence_edge_in_r2scan_ev": 0.36}, {"charges": "0/−1", "above_valence_edge_in_hse06_ev": 3.46, "below_conduction_edge_in_hse06_ev": 1.98, "above_valence_edge_in_r2scan_ev": 2.87}, {"charges": "−1/−2", "above_valence_edge_in_hse06_ev": 5.88, "below_conduction_edge_in_hse06_ev": -0.44, "above_valence_edge_in_r2scan_ev": 4.76, "notes_on_hse06": ["Here it lies above the conduction edge, so charge −2 is at best metastable."]}], "vertical_levels": [{"from_charge": "+1", "to_charge": "0", "above_valence_edge_in_hse06_ev": 2.8, "below_conduction_edge_in_hse06_ev": 2.64}, {"from_charge": "0", "to_charge": "−1", "above_valence_edge_in_hse06_ev": 4.71, "below_conduction_edge_in_hse06_ev": 0.73}, {"from_charge": "−1", "to_charge": "0", "above_valence_edge_in_hse06_ev": 2.14, "below_conduction_edge_in_hse06_ev": 3.29}, {"from_charge": "−2", "to_charge": "−1", "above_valence_edge_in_hse06_ev": 4.15, "below_conduction_edge_in_hse06_ev": 1.28}], "u_by_charge_in_hse06_ev": {"0": 2.88, "−1": 2.42}, "states_in_hse06": [{"charge": "+1", "unpaired_electrons": 4, "carriers": "on or beside the defect", "lowest_of_the_charges_tried_at_fermi_levels": "below 0.58 eV", "formation_energy_in_r2scan_ev": 4.12, "correction_included_in_hse06_ev": 0.25, "bonds_of_the_added_Fe": "O at 1.77, O at 1.82, O at 1.83, O at 1.87, O at 1.90 Å", "atoms_with_most_spin": [{"atom": "Fe110", "spin": 3.45}, {"atom": "O59", "spin": 0.2, "from_the_added_atom_angstrom": 1.9, "bonds": "Al at 1.80, Fe at 1.87, Al at 2.00 Å"}, {"atom": "O75", "spin": 0.15, "from_the_added_atom_angstrom": 1.8, "bonds": "Fe at 1.82, Al at 1.88, Al at 1.97 Å"}], "other_minima": [{"uncorrected_energy_over_this_in_hse06_ev": 0.0, "unpaired_electrons": 6, "carriers": "some trapped elsewhere in the film"}], "unpaired_electrons_tried_in_either_method": [0, 2, 4, 6], "starts": {"HSE06": 2, "r²SCAN": 14}, "largest_force_ev_per_angstrom": 0.012, "relaxed_positions_of_atoms_that_moved_over_0.15_angstrom": {"Al17": [3.5, 8.38, 3.83], "Al25": [1.96, 8.76, 6.11], "Al29": [4.25, 7.69, 11.79], "Al30": [5.75, 5.88, 9.47], "O45": [2.22, 9.82, 4.44], "O52": [3.31, 9.04, 2.18], "O103": [5.81, 7.63, 8.95], "O109": [4.08, 6.61, 2.81]}}, {"charge": "0", "unpaired_electrons": 5, "carriers": "on or beside the defect", "lowest_of_the_charges_tried_at_fermi_levels": "above 0.58 eV and below 3.46 eV", "formation_energy_in_r2scan_ev": 4.48, "bonds_of_the_added_Fe": "O at 1.86, O at 1.89, O at 1.94, O at 1.95, O at 2.06 Å", "atoms_with_most_spin": [{"atom": "Fe110", "spin": 4.22}, {"atom": "O59", "spin": 0.2, "from_the_added_atom_angstrom": 1.9, "bonds": "Al at 1.78, Fe at 1.86, Al at 2.01 Å"}, {"atom": "O75", "spin": 0.18, "from_the_added_atom_angstrom": 1.9, "bonds": "Al at 1.86, Al at 1.87, Fe at 1.89 Å"}, {"atom": "O51", "spin": 0.13, "from_the_added_atom_angstrom": 1.9, "bonds": "Al at 1.75, Al at 1.76, Fe at 1.94 Å"}], "unpaired_electrons_tried_in_either_method": [1, 3, 5], "starts": {"HSE06": 1, "r²SCAN": 14}, "largest_force_ev_per_angstrom": 0.04}, {"charge": "−1", "unpaired_electrons": 4, "carriers": "on or beside the defect", "lowest_of_the_charges_tried_at_fermi_levels": "above 3.46 eV", "formation_energy_in_r2scan_ev": 7.35, "correction_included_in_hse06_ev": 0.14, "bonds_of_the_added_Fe": "O at 1.92, O at 2.00, O at 2.05, O at 2.07, O at 2.13 Å", "atoms_with_most_spin": [{"atom": "Fe110", "spin": 3.63}, {"atom": "O59", "spin": 0.1, "from_the_added_atom_angstrom": 1.9, "bonds": "Al at 1.76, Al at 1.92, Fe at 1.92 Å"}], "unpaired_electrons_tried_in_either_method": [0, 2, 4], "starts": {"HSE06": 1, "r²SCAN": 12}, "largest_force_ev_per_angstrom": 0.014, "relaxed_positions_of_atoms_that_moved_over_0.15_angstrom": {"O51": [5.84, 8.47, 6.69], "O59": [8.78, 8.38, 8.72], "O74": [8.43, 7.47, 6.27], "O75": [6.99, 5.58, 7.92], "O81": [9.79, 9.83, 6.85], "O103": [5.55, 7.61, 9.25]}}, {"charge": "−2", "unpaired_electrons": 3, "carriers": "on or beside the defect", "formation_energy_in_r2scan_ev": 12.11, "correction_included_in_hse06_ev": 0.68, "bonds_of_the_added_Fe": "O at 1.90, O at 2.12, O at 2.16, O at 2.17, O at 2.21 Å", "atoms_with_most_spin": [{"atom": "Fe110", "spin": 3.23}, {"atom": "Al32", "spin": -0.2, "from_the_added_atom_angstrom": 2.7, "bonds": "O at 1.86, O at 1.89, O at 1.90, O at 1.95, O at 2.27 Å"}], "other_minima": [{"uncorrected_energy_over_this_in_hse06_ev": 0.16, "unpaired_electrons": 5, "carriers": "some trapped elsewhere in the film"}], "unpaired_electrons_tried_in_either_method": [1, 3, 5], "starts": {"HSE06": 2, "r²SCAN": 14}, "largest_force_ev_per_angstrom": 0.015, "relaxed_positions_of_atoms_that_moved_over_0.15_angstrom": {"Al1": [9.88, 8.07, 7.13], "Al5": [5.71, 5.77, 3.63], "Al32": [8.36, 5.14, 8.84], "Al34": [6.17, 4.67, 6.28], "O56": [4.8, 5.58, 5.78], "O59": [8.93, 8.5, 8.7], "O62": [7.06, 5.08, 10.23], "O70": [9.82, 5.81, 7.85], "O74": [8.43, 7.5, 6.31], "O75": [6.75, 5.49, 7.81], "O81": [9.82, 9.9, 6.79], "O103": [5.54, 7.58, 9.28], "Fe110": [7.39, 7.53, 8.16]}}]}